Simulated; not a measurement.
{"formula": "Pr5Ru19P12", "space_group": "P-62m", "property": "Bader charges", "method": {"name": "r²SCAN, with Bader's analysis of the density", "program": "our DFT code", "known_error": "In our tests on ten compounds of lanthanides with 4f in the core, our DFT code's charge on the lanthanide was 0.03 to 0.08 e higher than VASP's, and no other element's differed by more."}, "notes": ["Sites are numbered by element in the order of the structure's list, and are given only where an element's atoms differ by 0.05 e or more.", "A Bader charge is not an oxidation state: in a salt it's usually smaller, and in an alloy it also counts how the atoms share the space.", "Our own script averages the atoms' charges, and gives any maximum of the density on a bond between two like atoms of a non-metal or metalloid to those atoms.", "Electrons between the atoms, as in an electride, count as an atom's unless the density has a maximum there.", "The remaining notes are on the crystal's structure and ground state.", "Pr is calculated as trivalent, with its 4f electrons held in the core, so their moment and levels are left out. Its PAW file is pslibrary's, regenerated with an added f projector that was set by agreement with VASP."], "structure": {"cell": {"a": 12.581, "c": 4.013}, "sites": [["Pr", "2c", "1/3", "2/3", 0], ["Pr", "3g", 0.1843, 0, 0.5], ["Ru", "1a", 0, 0, 0], ["Ru", "3f", 0.5551, 0, 0], ["Ru", "3g", 0.7145, 0, 0.5], ["Ru", "6j", 0.1845, 0.8057, 0], ["Ru", "6k", 0.1238, 0.4917, 0.5], ["P", "3f", 0.3761, 0, 0], ["P", "3f", 0.8114, 0, 0], ["P", "6k", 0.1711, 0.6959, 0.5]], "relaxed_in": "r²SCAN", "starting_structure": "a calculated one from the Materials Project"}, "values": {"mean_charges_e": {"Pr": 1.59, "Ru": -0.15, "P": -0.42}, "charges_of_unlike_sites_e": {"Ru1": -0.74, "Ru2": 0.1, "Ru3": -0.16, "Ru4": -0.19, "Ru5": -0.13, "P1": -0.41, "P2": -0.55, "P3": -0.37}, "mean_basin_volumes_Å3": {"Pr": 17.7, "Ru": 15.5, "P": 13.9}}, "ground_state": {"method": "r²SCAN", "program": "our DFT code", "energy_above_hull_meV_per_atom": 0, "magnetic_order_without_4f_moments": "none"}, "run_times": {"this_property": ["Our DFT code, r²SCAN single point with Bader charges (36 atoms, 192 k-points): 1.9 min on 16 vCPUs (AMD EPYC)."]}}